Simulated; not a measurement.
{"formula": "Y2PtAu", "space_group": "Amm2", "property": "electric field gradients and quadrupole couplings", "method": {"name": "r²SCAN", "program": "dft", "known_error": "These runs use's own PAW data, which differ from the ground state's."}, "notes": ["The gradients are for atoms at rest. Vzz is the tensor's principal value of largest size. A coupling is the size of eQVzz/h, for the isotope's tabulated quadrupole moment Q (Stone, IAEA, INDC(NDS)-0833, 2021). A site's number counts its element's sites in the structure's order.", "Spin–orbit coupling is left out, which can move the gradients at and beside Pt and Au. In our tests it moved some heavy elements' by next to nothing, and Bi's in Bi₂Se₃ by over half.", "We haven't compared a gradient at Pt with measurement, so the known error doesn't cover it."], "caution": "Some of these results are doubtful; see the notes after them.", "values": {"sites": {"Y1": {"Vzz_1e21_V_per_m2": -1.02, "asymmetry": 0.93}, "Y2": {"Vzz_1e21_V_per_m2": 2.3, "asymmetry": 0.75}, "Pt": {"Vzz_1e21_V_per_m2": -13.4, "asymmetry": 0.81}, "Au": {"Vzz_1e21_V_per_m2": -17.0, "asymmetry": 0.85, "Vzz_axis": "along a", "isotope": "197Au", "quadrupole_coupling_size_MHz": 225, "highest_NQR_line_MHz": 126}}}, "structure": {"cell": {"a": 4.563, "b": 3.78, "c": 10.643}, "sites": [["Y", "2a", 0, 0, 0], ["Y", "2b", 0.5, 0, 0.2758], ["Pt", "2a", 0, 0, 0.7264], ["Au", "2b", 0.5, 0, 0.5524]], "relaxed_in": "r²SCAN", "starting_structure": "a calculated one from the Alexandria database"}, "ground_state": {"method": "r²SCAN", "program": "dft", "energy_above_hull_meV_per_atom": 10, "magnetic_order": "none"}, "notes_on_the_results": {"notes": ["By Löwdin's projections in the DFT code, Au's d orbitals hold 9.57 electrons, and dxy + dx²−y² − (dxz + dyz)/2 − dz² is +0.01, with z along the axis of Vzz. These counts move charge from anions to cations, so they compare only between sites with like neighbours, and to about 0.03 electron. A positive imbalance makes Vzz more positive, but uneven p orbitals, which aren't counted, often outweigh it.", "The gradient at Pt is what is left of large parts that cancel.", "The gradient at Au is less sure than the known error says. Those of linear gold(I) were 11 to 38% too small, and those of square-planar gold(III) up to 1.9 mm/s off, most of all where the measured one is near zero.", "At Y1, Y2 and Pt, a coarser mesh of k-points may change the gradient by up to a quarter, or by 0.04 × 10²¹ V/m² where it is small.", "Where the asymmetry is near 1, Vzz's sign and axis say little.", "The remaining notes are on the crystal's structure and ground state.", "The crystal lies 10 meV per atom above another structure of this formula, one from Alexandria in space group P2_1/m."]}, "run_times": {"this_property": ["r²SCAN single point with electric field gradients (4 atoms, 11,232 k-points): 41 s on 16 vCPUs (Intel Xeon).", "r²SCAN single point with electric field gradients on a coarser k-mesh as a check (4 atoms, 4,374 k-points): 1.8 min on 4 vCPUs (Intel Xeon).", "r²SCAN single point (4 atoms, 2,352 k-points): 71 s on 4 vCPUs (Intel Xeon).", "Together these used 23 vCPU-minutes."]}}